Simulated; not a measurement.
{"formula": "C19H16BrNO", "space_group": "P2_1", "property": "spin–orbit splittings at the band edges", "method": {"name": "r²SCAN with spin–orbit coupling", "program": "dft", "known_error": "In our tests on 11 semiconductors with no atom heavier than tellurium, r²SCAN's split-off energies were typically 5% under the measured ones (in Carrier and Wei, arXiv:cond-mat/0403409), while its gaps are usually too narrow, and its spin splittings have had only one test against measurement (Sakano et al., arXiv:1205.3005)."}, "notes": ["The bands, and so the gap, were made self-consistent with spin–orbit coupling, with no atom moved.", "Coordinates of k are in the reciprocal axes of the conventional cell.", "The remaining notes are on the crystal's structure and ground state.", "In a crystal of molecules, the gap in r²SCAN+rVV10 was typically 35 to 45% narrower than by G₀W₀ in our tests."], "values": {"r²SCAN_gap_without_the_coupling_eV": 2.06, "r²SCAN_gap_with_the_coupling_eV": 2.06, "valence_top_at": "zone-boundary point k = (0.5, 0, −0.5)", "conduction_bottom_at": "zone-boundary point k = (0.5, 0, 0)", "valence_spin_splitting_meV": 0, "valence_spin_splitting_coefficient_α_eV_Å": "under 0.05", "conduction_spin_splitting_meV": 0, "conduction_spin_splitting_coefficient_α_eV_Å": "under 0.05"}, "structure": {"cell": {"a": 5.467, "b": 16.219, "c": 8.433, "beta": 101.08}, "sites": [["C", "2a", 0.0164, 0.0022, 0.3245], ["C", "2a", 0.0235, 0.2976, 0.0953], ["C", "2a", 0.0224, 0.9536, 0.5956], ["C", "2a", 0.0874, 0.5, 0.5374], ["C", "2a", 0.0573, 0.2193, 0.7048], ["C", "2a", 0.1361, 0.1586, 0.8192], ["C", "2a", 0.2016, 0.7568, 0.9345], ["C", "2a", 0.1793, 0.2301, 0.5762], ["C", "2a", 0.2302, 0.9568, 0.316], ["C", "2a", 0.2507, 0.8791, 0.0646], ["C", "2a", 0.2381, 0.909, 0.5898], ["C", "2a", 0.282, 0.0324, 0.0625], ["C", "2a", 0.3403, 0.9539, 0.1632], ["C", "2a", 0.3435, 0.1098, 0.81], ["C", "2a", 0.3391, 0.9102, 0.4505], ["C", "2a", 0.3752, 0.8083, 0.0359], ["C", "2a", 0.3826, 0.1801, 0.5669], ["C", "2a", 0.4346, 0.0458, 0.9336], ["C", "2a", 0.4697, 0.1212, 0.6823], ["H", "2a", 0.0594, 0.4522, 0.297], ["H", "2a", 0.1007, 0.7579, 0.2847], ["H", "2a", 0.0737, 0.5392, 0.7773], ["H", "2a", 0.0352, 0.1512, 0.9164], ["H", "2a", 0.0848, 0.0344, 0.0061], ["H", "2a", 0.1296, 0.4133, 0.0155], ["H", "2a", 0.1152, 0.2761, 0.4843], ["H", "2a", 0.2353, 0.696, 0.8909], ["H", "2a", 0.2026, 0.2803, 0.1648], ["H", "2a", 0.2561, 0.5346, 0.5354], ["H", "2a", 0.3128, 0.0868, 0.1415], ["H", "2a", 0.3257, 0.873, 0.6936], ["H", "2a", 0.3696, 0.5833, 0.324], ["H", "2a", 0.5055, 0.8745, 0.4453], ["H", "2a", 0.4309, 0.2956, 0.9164], ["H", "2a", 0.5424, 0.9475, 0.1995], ["O", "2a", 0.3712, 0.5082, 0.0677], ["N", "2a", -0.0081, 0.3713, 0.0152], ["Br", "2a", 0.4559, 0.695, 0.6119]], "relaxed_in": "r²SCAN+rVV10", "starting_structure": "a measured one from the Crystallography Open Database"}, "ground_state": {"method": "r²SCAN+rVV10", "program": "dft", "energy_above_hull_meV_per_atom": 218, "magnetic_order": "none"}, "notes_on_the_results": {"notes": ["Without the coupling, neither edge is a threefold level that lies clear of the other bands, so no split-off energy is given.", "Spins at the valence edge: the band's two branches lie within 1 meV of each other. Near the zone-boundary point k = (0.5, 0, −0.5) they have no splitting that is linear in k, or one with a coefficient under 0.05 eV Å.", "Spins at the conduction edge: the band's two branches lie within 1 meV of each other. Near the zone-boundary point k = (0.5, 0, 0) they have no splitting that is linear in k, or one with a coefficient under 0.05 eV Å.", "The remaining notes are on the crystal's structure and ground state.", "Its volume ends 7% smaller than in the measured structure from which it began. The calculation leaves out thermal and zero-point expansion."]}, "run_times": {"this_property": ["r²SCAN single point, 2 runs (76 atoms): 13 s (18 k-points) and 47 s (56 k-points) on 16 vCPUs.", "r²SCAN single point with band energies, 2 runs (76 atoms, 18 k-points): 36 s (bands at 26 k-points) and 65 s (bands at 50 k-points) on 16 vCPUs (Intel Xeon).", "r²SCAN+SOC single point with band energies (76 atoms, 18 k-points, with a search for the band edges over many further k-points): 3.8 min on 16 vCPUs (Intel Xeon).", "Together these used 1.7 vCPU-hours."]}}